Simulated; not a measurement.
{"formula": "BaSi", "space_group": "Cmcm", "property": "optical response and colour of a metal", "method": {"name": "r²SCAN", "program": "dft", "known_error": "In our tests on 21 metals, its reflectance near 633 nm missed the measured one by 4 percentage points in the median, but by 19 to 28 in copper, TiN and AuAl₂, and in an earlier test by 38 in VN."}, "notes": ["The spectrum is that of independent particles, without local fields or spin–orbit coupling. The free electrons' damping isn't calculated, but taken as 0.1 eV. The transitions between bands are smeared by 0.1 eV, and their lifetimes, which would smooth peaks and dips, are left out.", "A reflectance is a flat surface's at normal incidence, and the colour is that of its mirror reflection in daylight. They and ε are means over polarisations. The film is free-standing and has that mean ε, and the sunlight is AM1.5G. The sphere is far smaller than the wavelength, and a value for a range is a mean over photon energy.", "The lowest plasmon is taken as the first energy at which ε₁ rises through zero with an ε₂ under 2, or under 5 if that zero is sharp. The strongest peak of energy loss can lie far higher. Over 8 eV ε₁ often grazes zero, so the plasmon can be many eV wide, and another zero could have counted. Its energy hasn't been tested against measurement.", "The remaining notes are on the crystal's structure and ground state.", "A crystal with this formula and space group has been made, but this one began from another, predicted structure, and needn't have the same arrangement of atoms."], "values": {"unscreened_plasma_energy_of_free_electrons_eV": 1.83, "least_unscreened_plasma_energy_over_polarisations_eV": 1.43, "polarisation_of_plasmon_and_onset": "along a", "lowest_plasmon_eV": 10.86, "interband_onset_eV": null, "reflectance_percent": {"450 nm": 43, "550 nm": 42, "633 nm": 37, "650 nm": 36}, "permittivity_at_633_nm": {"ε1": 12, "ε2": 9.1}, "interband_ε2": {"0.5 eV": 13, "0.75 eV": 12, "1 eV": 9.4, "1.25 eV": 8.1, "1.5 eV": 7.4, "2 eV": 9.5, "3 eV": 13, "5 eV": 6.6}, "colour_CIELAB": {"L*": 70, "a*": -4, "b*": -2, "C*": 5}, "sunlight_absorbed_by_an_opaque_piece_percent": 62, "daylight_through_a_10_nm_film_percent": 32, "width_of_hyperbolic_range_eV": 0.0, "absorption_of_a_small_sphere_in_water_um2_per_um3": {"400 to 700 nm": 12, "700 to 1350 nm": 5.6}, "mean_interband_ε2_from_800_to_2500_nm": 9.7}, "structure": {"cell": {"a": 5.108, "b": 13.902, "c": 7.132}, "sites": [["Ba", "4c", 0, 0.0548, 0.25], ["Ba", "4c", 0, 0.7754, 0.25], ["Si", "8f", 0, 0.4194, 0.0781]], "relaxed_in": "r²SCAN", "starting_structure": "a calculated one from the Alexandria database"}, "ground_state": {"method": "r²SCAN", "program": "dft", "energy_above_hull_meV_per_atom": 13, "magnetic_order": "none"}, "notes_on_the_results": {"notes": ["The free electrons' plasma energy is 1.83 eV (2.1 along a, 1.4 along b and 1.9 along c). The plasmon is given for light polarised along a, where the crystal conducts best. That polarisation's ε₁ first rises through zero at 0.90 eV, but with an ε₂ of 6.7 that is too damped to count as a plasmon. The lowest zero that is sharp, or has little loss, is the plasmon at 10.86 eV.", "Up to 8 eV, the mean ε₂ of the transitions between bands has a local peak of 16 at 2.4 eV. For light polarised along a, the ε₂ of the transitions between bands is already over 1 at 0.3 eV, the lowest energy that is looked at, so no onset is given. A clear window, in which it stays under 1 just above the plasmon, is looked for only where the plasmon lies under 5 eV.", "At 633 nm, depending on the polarisation, it reflects 34% along a, 38% along b and 38% along c, a contrast of 4 points.", "The absorption of a small sphere of it in water has no strong, clear peak between 0.5 and 5 eV, but rises to 80 μm² per μm³ by 5 eV. The sphere's plasmon needs ε₁ near −3.5 and a small ε₂.", "From 3.39 eV to 4.87 eV, ε₁ is negative for one polarisation and positive for another, and that is the widest of several such stretches. But to count as hyperbolic it has to be larger in size than ε₂ in both, and no such range is 0.05 eV wide. Within that stretch it comes nearest at 4.68 eV, where ε is 1.8 + 7.7i along a, −3.4 + 7.9i along b and −4.5 + 8.2i along c.", "The remaining notes are on the crystal's structure and ground state.", "The crystal lies 13 meV per atom above another structure of this formula, a measured one (COD 2311051) in space group Cmcm too but with its atoms arranged differently."]}, "run_times": {"this_property": ["r²SCAN single point with independent-particle optics (8 atoms, 240 k-points, 60-point k-mesh for the optics, 118 bands, k·p interpolation between the k-points): 94 s on 4 vCPUs (Intel Xeon)."]}}